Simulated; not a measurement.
{"formula": "La2Pt2O5", "space_group": "P4_2/m", "property": "quasiparticle band gap", "method": {"name": "G₀W₀ from r²SCAN, without phonons or spin–orbit coupling, but for the values that name the coupling", "program": "dft", "known_error": "In our tests on nine compounds of Fe, Co, Ni, Ru or Pt without moments, whose gaps are under 3 eV, G₀W₀ from r²SCAN missed the measured gap by 0.25 eV on average, and was usually too wide."}, "notes": ["For the gap with spin–orbit coupling, each band edge is moved as the coupling moves it in r²SCAN.", "Excitons absorb light below this gap: by some tens of meV in a covalent semiconductor, by up to several tenths of an eV in an oxide, and by 1 to 4 eV where molecular ions or separate groups, such as NO₂⁻ or VO₄³⁻, hold them.", "The DFT code gives the quasiparticle levels, and our own scripts extrapolate them in plane waves and k-points and interpolate them onto a denser mesh of k-points.", "Coordinates of k are in the reciprocal axes of the conventional cell."], "structure": {"cell": {"a": 6.752, "c": 5.601}, "sites": [["La", "4j", 0.1065, 0.2615, 0], ["Pt", "4j", 0.4024, 0.6918, 0], ["O", "2e", 0, 0, 0.25], ["O", "8k", 0.2004, 0.5929, 0.2429]], "relaxed_in": "r²SCAN", "starting_structure": "a guess, made by putting other elements into another crystal's structure, and relaxing or resizing it with learned potentials"}, "values": {"band_gap_eV": 3.26, "gap_type": "indirect", "valence_top_at": "near k = (0.41, 0.3, 0)", "conduction_bottom_at": "Γ", "least_direct_gap_eV": 3.49, "least_direct_gap_at": "M", "numerical_error_eV": 0.06, "quasiparticle_weight_at_valence_top": 0.75, "quasiparticle_weight_at_conduction_bottom": 0.76, "gap_between_the_same_states_in_r²SCAN_eV": 2.05, "gap_between_the_same_states_with_bare_exchange_eV": 11.6, "band_gap_with_spin_orbit_eV": 3.21, "least_direct_gap_with_spin_orbit_eV": 3.35}, "ground_state": {"method": "r²SCAN", "program": "dft", "energy_above_hull_meV_per_atom": 0, "band_gap_eV": 2.05, "band_gap_with_spin_orbit_eV": 1.99, "magnetic_order": "none"}, "notes_on_the_results": {"notes": ["On 32 k-points, with the screening and the empty bands cut off at 100 eV, G₀W₀'s gap is an unconverged 3.18 eV. Extrapolating the mesh, from 12 and 32 points, changes that by −0.01 eV. Extrapolating the basis, by runs with harder PAW files and cutoffs of up to 260 eV on a coarser mesh, and by a remainder that is fitted to higher cutoffs in small cells, changes it by +0.09 eV. An edge lies between the mesh's points, where the correction is interpolated. The numerical error is about ±0.06 eV, mostly from the basis."]}, "run_times": {"this_property": ["G₀W₀@r²SCAN quasiparticle energies with their ground state, 4 runs (18 atoms): from 14 s (2 k-points, 668 bands, 100 eV screening cutoff) to 42 s (12 k-points, 668 bands, 100 eV screening cutoff) on 4 vCPUs (AMD EPYC), summing to 2.1 min.", "G₀W₀@r²SCAN quasiparticle energies with their ground state, 2 runs (18 atoms): 45 s (32 k-points, 668 bands, 100 eV screening cutoff) and 46 s (2 k-points, 2,518 bands, 260 eV screening cutoff) on 16 vCPUs (AMD EPYC).", "r²SCAN single point with band energies, 2 runs (18 atoms, 36 k-points): 8 s (bands at 7 k-points) and 9 s (bands at 3 k-points) on 4 vCPUs (AMD EPYC).", "r²SCAN+SOC single point with band energies (18 atoms, 36 k-points, with a search for the band edges over many further k-points): 13 s on 16 vCPUs (AMD EPYC).", "Together these used 37 vCPU-minutes."]}}